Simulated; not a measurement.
{"formula": "Hf2VAl", "space_group": "P4/mmm", "property": "electric field gradients and quadrupole couplings", "method": {"name": "r²SCAN", "program": "dft", "known_error": "In our tests on 74 crystals, none a known magnet or with a U, 83 quadrupole couplings lay typically 10% from the measured ones, but small ones can be far off, and in four salts with nearly degenerate d orbitals Fe's Mössbauer splittings were mostly 1.6 to 3 times too large."}, "notes": ["The gradients are for atoms at rest. Vzz is the tensor's principal value of largest size. A coupling is the size of eQVzz/h, for the isotope's tabulated quadrupole moment Q (Stone, IAEA, INDC(NDS)-0833, 2021).", "Spin–orbit coupling is left out, which can move the gradients at and beside Hf. In our tests it moved some heavy elements' by next to nothing, and Bi's in Bi₂Se₃ by over half.", "The gradients are those of the magnetic state, whose order, uneven filling of the orbitals or slight distortion can give a site a gradient or an asymmetry that the structure's symmetry forbids. Where it makes a site's atoms differ, the largest is given. An NQR line leaves out the hyperfine field of that order, which would split it.", "The remaining notes are on the crystal's structure and ground state.", "r²SCAN can give a metal moments that are too large, or that the real one lacks, and can choose the wrong order."], "caution": "Some of these results are doubtful; see the notes after them.", "structure": {"cell": {"a": 3.378, "c": 6.508}, "sites": [["Hf", "2g", 0, 0, 0.2425], ["V", "1c", 0.5, 0.5, 0], ["Al", "1d", 0.5, 0.5, 0.5]], "relaxed_in": "r²SCAN", "starting_structure": "a calculated one from the Alexandria database"}, "values": {"sites": {"Hf": {"Vzz_1e21_V_per_m2": -1.24, "asymmetry": 0.0, "isotope": "177Hf", "quadrupole_coupling_size_MHz": 101, "highest_NQR_line_MHz": 21.6}, "V": {"Vzz_1e21_V_per_m2": 3.22, "asymmetry": 0.0, "isotope": "51V", "quadrupole_coupling_size_MHz": 4.05, "highest_NQR_line_MHz": 0.868}, "Al": {"Vzz_1e21_V_per_m2": -0.83, "asymmetry": 0.0, "Vzz_axis": "along c (towards a neighbouring V)", "isotope": "27Al", "quadrupole_coupling_size_MHz": 2.95, "highest_NQR_line_MHz": 0.886}}}, "ground_state": {"method": "r²SCAN", "program": "dft", "energy_above_hull_meV_per_atom": 25, "magnetic_order": "ferromagnetic"}, "notes_on_the_results": {"notes": ["By Löwdin's projections, Al's p orbital along the axis of Vzz holds 0.92 electrons, and the two across it 0.82 each on average. These counts move charge from anions to cations, so they compare only between sites with like neighbours, and to about 0.03 electron. In our tests an imbalance of under 0.2 electron followed the gradient poorly.", "At Hf and V, a coarser mesh of k-points may change the gradient by up to a quarter, or by 0.04 × 10²¹ V/m² where it is small."]}, "run_times": {"this_property": ["r²SCAN single point with electric field gradients, 2 runs (4 atoms, spin-polarised): 37 s (5,202 k-points) and 54 s (13,750 k-points) on 16 vCPUs.", "r²SCAN single point (4 atoms, 2,904 k-points, spin-polarised): 2.1 min on 4 vCPUs (Intel Xeon).", "Together these used 33 vCPU-minutes."]}}